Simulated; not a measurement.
{"formula": "MgPd3O6", "space_group": "Cmmm", "property": "refractive index and optical absorption", "method": {"name": "r²SCAN by independent particles, moved to HSE06's gap, without excitons, local fields, phonons or spin–orbit coupling", "program": "our DFT code", "known_error": "In our tests on 54 crystals with direct gaps over 1.2 eV, it missed the refractive index measured below the gap by 3% on average, while Abbe numbers were about a quarter too high, and absorption near the edge was often only half the measured."}, "notes": ["The onsets share the error of HSE06's gap. We have no test on such crystals, and in our tests on nine compounds of Pd, Pt or Ir without moments, none an oxide, fluoride or chloride, HSE06 missed the measured gap by 0.3 eV on average, either way.", "Coordinates of k are in the reciprocal axes of the conventional cell."], "caution": "Some of these results are doubtful; see the notes after them.", "values": {"refractive_index_at_long_wavelengths": 3.22, "electronic_permittivity": 10.3, "refractive_index_at_589_nm": 3.49, "refractive_index_at_589_nm_by_polarisation": {"along a": 3.61, "along b": 3.66, "along c": 3.32}, "birefringence_at_long_wavelengths": 0.299, "birefringence_at_589_nm": 0.339, "abbe_number": null, "onset_of_direct_absorption_at_1_per_μm_eV": 1.43, "onset_above_band_gap_eV": 0.09, "onset_of_direct_absorption_at_10_per_μm_eV": 1.92, "direct_absorption_at_589_nm_per_μm": 11, "efficiency_of_an_ideal_solar_cell_0.5_μm_thick_by_direct_absorption_percent": 30.0}, "structure": {"cell": {"a": 7.088, "b": 9.879, "c": 3.13}, "sites": [["Mg", "2a", 0, 0, 0], ["Pd", "2b", 0.5, 0, 0], ["Pd", "4f", 0.25, 0.25, 0.5], ["O", "4j", 0, 0.1496, 0.5], ["O", "8p", 0.2104, 0.3734, 0]], "relaxed_in": "r²SCAN", "starting_structure": "a calculated one from the Open Quantum Materials Database"}, "ground_state": {"method": "r²SCAN", "program": "our DFT code", "energy_above_hull_meV_per_atom": 0, "magnetic_order": "none"}, "repeats": [{"of": "an absorption spectrum", "report": ["Where the record gives no value, any figure that this repeat has for it isn't a value either.", "Optical spectrum by independent particles, in VASP with r²SCAN, on the structure that r²SCAN relaxed in our DFT code, without excitons, local fields, phonons or spin–orbit coupling. It takes from our DFT code what the highest bands add to ε₁. VASP's own direct gap at our DFT code's k-point is 0.51 eV, against 0.51 in our DFT code. VASP's spectrum is moved to the first run's gaps in HSE06, which weren't repeated here. VASP's usual k-meshes left some of the spectrum's values unsettled, so they are all from a denser run.", "It gives: Kane energy of the transition across the least direct gap, 0.00 eV; photon energy at which absorption reaches 1 per μm, 1.46 eV; height of the onset of absorption above the band gap, 0.12 eV; electronic permittivity by independent particles, 10.33; long-wave birefringence by independent particles, 0.296; limiting solar efficiency of a film 500 nm thick, 29.3%.", "What follows moves so much on a coarser k-mesh that VASP's result doesn't count as converged, and so it is set aside: absorption coefficient at 589 nm, 11.23 per μm (10.35 per μm on the coarser); spread of the onset of absorption between polarisations, none (0.48 eV on the coarser); refractive index at 589 nm, 3.55 (3.60 on the coarser); birefringence at 589 nm, 0.229 (0.147 on the coarser)."]}], "notes_on_the_results": {"notes": ["Every transition is moved up by 0.83 eV, which makes the least direct gap 1.34 eV, as in HSE06. That is also its band gap.", "The transition across r²SCAN's least direct gap, at a point near k = (0.01, 0.54, 0.5), is forbidden or nearly so: its Kane energy 2|p|²/m is under 0.01 eV. No transition at that point up to 3.0 eV higher has a mean Kane energy of 1 eV.", "Some polarisation reaches 1 per μm at 1.41 eV, and each has done so by 1.86 eV. But they don't all reach it at once until 2.37 eV. By axis, it is first reached at 1.44 eV along a, 1.86 eV along b and 1.41 eV along c.", "Up to 8 eV, the mean ε₂, smoothed, has peaks of 4.9 at 2.0 eV, 15 at 3.0 eV, 13 at 4.2 eV and 5.5 at 6.6 eV.", "Light of 589 nm lies above the direct gap, so the index there is the real part of a complex one, which we haven't tested and which can change fast with the wavelength. The mean index rises by 0.3490 from 656 to 486 nm, for an Abbe number of 7.2, which doesn't count, since the crystal absorbs at or near those wavelengths.", "Sunlight (AM1.5G) offers 35.0 mA/cm² above the band gap of 1.34 eV, of which a film 500 nm thick on a mirror, with no reflection at its front, absorbs 31.3. With only the radiative loss of a perfect absorber with that gap, a film's efficiency would be 30.0%. That is as uncertain as the absorption near the edge.", "The shift exceeds the gap that it corrects, so the strength of the absorption near the edge is uncertain.", "The remaining notes are on the crystal's structure and ground state.", "In r²SCAN, a gap as narrow as this crystal's is often half the real one, or less."]}, "run_times": {"this_property": ["Our DFT code, HSE06 single point with band energies (10 atoms, 150 k-points, bands at 4 k-points): 18 s on 16 vCPUs (AMD EPYC).", "Our DFT code, r²SCAN single point with independent-particle optics, 2 runs (10 atoms, 288 k-points): 14 s (1 k-point for the optics, 28 empty bands) and 4.8 min (42 empty bands) on 4 vCPUs (AMD EPYC).", "Together these used 25 vCPU-minutes."]}}